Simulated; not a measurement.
{"property": "core-level binding energies and their shifts (XPS)", "surface": "bare NiAl(110)", "species": "Ni(CO)4 (tetracarbonylnickel), adsorbed whole. 2 of its C are each bonded to 1 Ni of the surface; its Ni is bonded to 2 Al and 2 Ni of the surface.", "structure_from": "r²SCAN+rVV10 in our DFT code relaxed it, after a search with a learned potential. It's the lowest structure found in which the adsorbate stays whole, but the search also met a lower product of a reaction. In that functional it lies at -2.05 eV from the clean slab and the free adsorbate.", "series": ["Core levels after adsorption of the metal carbonyls on bare NiAl(110), changing the metal"], "slab": "The slab was cut from the bulk crystal, with 4 atomic layers. The lowest 2 are held at the bulk's places. Here its cell has 33 Ni, 32 Al, 4 C and 4 O in all, on 0.92 nm², which makes 1.08 of the added species per nm².", "definition": "A binding energy is the energy that takes one electron out of that atom's core shell, with the other electrons relaxed and the nuclei held, as in the main line of an X-ray photoelectron spectrum (XPS). It counts from the Fermi level. For a shift from a gas, the clean face's work function is added. A shift is this line less the other, so that a positive one is a higher binding energy. Its initial-state part is the change in the depth of the shell's Kohn–Sham level without a hole, and its final-state part is the rest, which is negative where the hole is better screened. Satellites, multiplets and vibrations are left out.", "method": "Plane-wave PAW DFT in VASP 6.6.1, in r²SCAN, RPBE and PBEsol, all on that one structure, with a cutoff of 450 eV, real-space projectors, Gaussian smearing of 0.15 eV, a Γ-centred 3×3 mesh, and the Coulomb kernel cut off across the vacuum. The PAW files are Ni, Al_GW, C and O. Each energy is the difference of two self-consistent total energies, with and without the hole (ΔSCF). The hole is spherical and has no spin, and the rest of the core is frozen. The runs have no spin. The electron goes to the Fermi level. Our own classical correction, for a charge and its mirror image with the calculated dipole, takes out the repulsion of the hole's periodic images. Charges are Bader's, from critic2, and count the hole's own. They're only a rough guide to a shift, since a hole makes its atom's basin swell, and the border between two atoms of one element moves easily. So a species' gain of Bader electrons overstates what the hole draws from the slab, most of all where its atom is bonded to the surface. A bond here is a distance within about 0.4 Å of the sum of two covalent radii.", "scale": "The calculation gives only differences, so each functional is made to match one measured line of each element, which no shift depends on: Ni 2p3/2 at 852.8 eV from the Fermi level in NiAl (as given by Hsu et al., 1988); C 1s at 290.84 eV in CH4 gas (as given by Wang and Chong, 2025); O 1s at 539.9 eV in H2O gas (as given by Ozaki et al., 2016); Al 2p3/2 at 72.7 eV from the Fermi level in aluminium (as given by Preobrajenski et al., 2021).", "known_errors": "Our lab check was on faces of metals, clean and with atoms or small molecules. r²SCAN missed 19 measured shifts of the substrate's own top atoms by 0.07 eV on average, or 20% of their mean size (RPBE by 0.06 eV and PBEsol by 0.06 eV), and by 0.1 at most, and had the right sign in 15 of the 15 of 0.2 eV or more. It missed 34 binding energies by 0.20 eV on average, or 0.05% (RPBE by 0.26 eV and PBEsol by 0.27 eV), and by 0.7 at most. In a change of those from one species or surface to another it missed by 0.29 eV, or 23% of the changes' mean size. That met our own marks. It had no case like this one, with such a species on this sort of substrate, so these values' errors may be larger. A transition metal's own line in a compound is less sure: r²SCAN missed 6 measured shifts of Ti, Cr, Fe and Co between gases by 0.45 eV on average, or 18% (HSE06 by 0.30 eV). The scale of Al is set in a metallic crystal, and carries over to other materials less well. On such scales r²SCAN's binding energies of gases were off from measurements by -0.1 to +0.1 eV for Sn, -1.2 to -0.3 eV for Ti, -1.1 to -0.3 eV for Cr, +0.3 to +0.4 eV for Fe and +0.2 to +0.9 eV for Co (at most 0.3%), and no other element was tested. A distance between such a line and another element's has that error too, and shifts between like compounds should be surer. On the molecules by which we chose the PAW files, r²SCAN's shifts differed on average from those of all-electron PySCF, whose whole core relaxes, by 0.08 eV for Ni (8%; 3 molecules; 0.23 eV in the final-state part alone), 0.05 eV for C (1%; 10 molecules; 0.03 eV in the final-state part alone), 0.03 eV for O (2%; 8 molecules; 0.05 eV in the final-state part alone) and 0.15 eV for Al (6%; 6 molecules; 0.09 eV in the final-state part alone). In tests on Al, Cu or Ru, a line moved by 0.02 eV on average and 0.07 at most with the holes twice as far apart, at the same coverage (6 holes, in PBEsol); by 0.01 eV on average and 0.02 at most with a finer k-mesh (6 holes, in PBEsol); by 0.04 eV on average and 0.14 at most with a cutoff of 600 eV and exact projectors (6 holes, in r²SCAN). At the top of a tall species the holes' distance moved one by 0.11 eV. No thicker slab of a metal was tested. No shift of a surface species from a free molecule was checked against measurements, and such a one also has the error of the face's vacuum level. The lines are for this coverage, and include the field of the species in the other cells. In three PBEsol tests outside metals, a quarter of the coverage moved a line by 0.14 to 0.37 eV, or 14 to 27% of the species' change to the vacuum level. A line also depends on its structure: bonds 0.02 Å shorter moved one molecule's Hf 4f by 0.22 eV.", "doubts_on_the_structure": ["It counts as whole, but has 2 Ni–C bonds stretched by over 18%, and so has gone part of the way to a reaction."], "substrate": {"about": "Its own lines are of a hole in a supercell of 128 atoms of the bulk crystal, at the slab's calculated lattice. The scales' crystals have lattices of their own, so even a pure metal's line can differ a little from the one that sets its scale.", "binding_energy_eV": {"Ni 2p3/2": {"r²SCAN": 852.87, "RPBE": 852.87, "PBEsol": 852.87}, "Al 2p3/2": {"r²SCAN": 72.42, "RPBE": 72.48, "PBEsol": 72.46}}, "clean_face's_work_function_eV": {"r²SCAN": 4.83, "RPBE": 4.62, "PBEsol": 4.81}, "work_function_with_the_species_in_r²SCAN_eV": 5.07}, "lines": [{"line": "Ni 2p3/2", "atom": "Ni1", "which_is": "Ni in Ni(CO)4, bonded to 4 C, and to 2 Ni and 2 Al of the surface", "atoms_like_it_with_itself": 1, "bond_lengths_ang": {"C": [1.8, 1.8, 2.14, 2.14], "surface Ni": [2.51, 2.51], "surface Al": [2.67, 2.68]}, "height_over_the_clean_face's_outermost_heavy_atom_ang": 1.9, "binding_energy_eV": {"r²SCAN": 854.17, "RPBE": 854.15, "PBEsol": 854.16}, "shifts": [{"from": "the substrate's own line", "eV": {"r²SCAN": 1.3, "RPBE": 1.28, "PBEsol": 1.29}, "initial-state_part_in_r²SCAN_eV": 1.27, "final-state_part_in_r²SCAN_eV": 0.03}, {"from": "free Ni(CO)4's Ni bonded to 4 C", "eV": {"r²SCAN": -2.82, "RPBE": -2.88, "PBEsol": -2.81}, "initial-state_part_in_r²SCAN_eV": -0.29, "final-state_part_in_r²SCAN_eV": -2.53}], "in_r²SCAN": {"bader_charge_without_and_with_the_hole_e": [0.09, 0.33], "species'_gain_of_bader_electrons_with_the_hole": 0.69, "correction_for_the_hole's_images_already_included_eV": -0.01}}, {"line": "C 1s", "atom": "C2", "which_is": "C in Ni(CO)4, bonded to O and Ni, and to Ni of the surface", "atoms_like_it_with_itself": 2, "bond_lengths_ang": {"O": [1.16], "Ni": [2.14], "surface Ni": [1.78]}, "height_over_the_clean_face's_outermost_heavy_atom_ang": 1.8, "binding_energy_eV": {"r²SCAN": 286.08, "RPBE": 285.95, "PBEsol": 286.18}, "shifts": [{"from": "free Ni(CO)4's C bonded to O and Ni", "eV": {"r²SCAN": -3.12, "RPBE": -3.1, "PBEsol": -3.02}, "initial-state_part_in_r²SCAN_eV": 0.3, "final-state_part_in_r²SCAN_eV": -3.42}], "in_r²SCAN": {"bader_charge_without_and_with_the_hole_e": [0.8, 0.08], "species'_gain_of_bader_electrons_with_the_hole": 1.09, "correction_for_the_hole's_images_already_included_eV": 0.0}}, {"line": "O 1s", "atom": "O3", "which_is": "O in Ni(CO)4, bonded to C", "atoms_like_it_with_itself": 2, "bond_lengths_ang": {"C": [1.16]}, "height_over_the_clean_face's_outermost_heavy_atom_ang": 2.7, "binding_energy_eV": {"r²SCAN": 531.7, "RPBE": 531.67, "PBEsol": 531.77}, "shifts": [{"from": "free Ni(CO)4's O bonded to C", "eV": {"r²SCAN": -3.76, "RPBE": -3.8, "PBEsol": -3.73}, "initial-state_part_in_r²SCAN_eV": -0.59, "final-state_part_in_r²SCAN_eV": -3.17}], "in_r²SCAN": {"bader_charge_without_and_with_the_hole_e": [-1.15, -0.75], "species'_gain_of_bader_electrons_with_the_hole": 0.98, "correction_for_the_hole's_images_already_included_eV": -0.01}}, {"line": "O 1s", "atom": "O4", "which_is": "O in Ni(CO)4, bonded to C", "atoms_like_it_with_itself": 2, "bond_lengths_ang": {"C": [1.14]}, "height_over_the_clean_face's_outermost_heavy_atom_ang": 3.7, "binding_energy_eV": {"r²SCAN": 533.1, "RPBE": 533.02, "PBEsol": 533.1}, "shifts": [{"from": "free Ni(CO)4's O bonded to C", "eV": {"r²SCAN": -2.36, "RPBE": -2.44, "PBEsol": -2.4}, "initial-state_part_in_r²SCAN_eV": 0.25, "final-state_part_in_r²SCAN_eV": -2.61}], "in_r²SCAN": {"bader_charge_without_and_with_the_hole_e": [-1.12, -0.72], "species'_gain_of_bader_electrons_with_the_hole": 0.89, "correction_for_the_hole's_images_already_included_eV": -0.02}}, {"line": "C 1s", "atom": "C5", "which_is": "C in Ni(CO)4, bonded to O and Ni", "atoms_like_it_with_itself": 2, "bond_lengths_ang": {"O": [1.14], "Ni": [1.8]}, "height_over_the_clean_face's_outermost_heavy_atom_ang": 2.9, "binding_energy_eV": {"r²SCAN": 286.48, "RPBE": 286.27, "PBEsol": 286.49}, "shifts": [{"from": "free Ni(CO)4's C bonded to O and Ni", "eV": {"r²SCAN": -2.71, "RPBE": -2.78, "PBEsol": -2.71}, "initial-state_part_in_r²SCAN_eV": 0.28, "final-state_part_in_r²SCAN_eV": -2.99}], "in_r²SCAN": {"bader_charge_without_and_with_the_hole_e": [0.98, 0.33], "species'_gain_of_bader_electrons_with_the_hole": 0.95, "correction_for_the_hole's_images_already_included_eV": 0.0}}, {"line": "Ni 2p3/2", "atom": "Ni6", "which_is": "surface Ni bonded to 6 Al and 3 Ni, and to C and Ni of the species", "atoms_like_it_with_itself": 2, "bond_lengths_ang": {"Al": [2.42, 2.44, 2.44, 2.61, 2.62, 2.67], "Ni": [2.66, 2.88, 2.88], "species C": [1.78], "species Ni": [2.51]}, "height_over_the_clean_face's_outermost_heavy_atom_ang": 0.0, "binding_energy_eV": {"r²SCAN": 853.7, "RPBE": 853.65, "PBEsol": 853.64}, "shifts": [{"from": "the substrate's own line", "eV": {"r²SCAN": 0.83, "RPBE": 0.78, "PBEsol": 0.77}, "initial-state_part_in_r²SCAN_eV": 0.76, "final-state_part_in_r²SCAN_eV": 0.07}], "in_r²SCAN": {"bader_charge_without_and_with_the_hole_e": [-1.22, -0.59], "correction_for_the_hole's_images_already_included_eV": 0.0}}, {"line": "Al 2p3/2", "atom": "Al7", "which_is": "surface Al bonded to 6 Ni and 4 Al, and to Ni of the species", "atoms_like_it_with_itself": 2, "bond_lengths_ang": {"Ni": [2.47, 2.47, 2.53, 2.53, 2.61, 2.62], "Al": [2.84, 2.94, 2.96, 2.96], "species Ni": [2.68]}, "height_over_the_clean_face's_outermost_heavy_atom_ang": 0.0, "binding_energy_eV": {"r²SCAN": 72.59, "RPBE": 72.66, "PBEsol": 72.67}, "shifts": [{"from": "the substrate's own line", "eV": {"r²SCAN": 0.17, "RPBE": 0.18, "PBEsol": 0.22}, "initial-state_part_in_r²SCAN_eV": 0.4, "final-state_part_in_r²SCAN_eV": -0.23}], "in_r²SCAN": {"bader_charge_without_and_with_the_hole_e": [1.54, -0.03], "correction_for_the_hole's_images_already_included_eV": 0.0}}], "agreement_of_the_functionals": {"shifts_whose_sign_they_agree_on": 8, "shifts_whose_sign_they_disagree_on": 0, "their_mean_span": "0.07 eV, or 3% of the shifts' mean size"}, "clean_face's_top_atoms'_binding_energies_in_r²SCAN_eV": ["Al bonded to 6 Ni and 4 Al, 0.0 Å deep: 72.25", "Ni bonded to 6 Al and 4 Ni, 0.2 Å deep: 852.50", "Al bonded to 8 Ni and 6 Al, 2.1 Å deep: 72.27", "Ni bonded to 8 Al and 6 Ni, 2.1 Å deep: 852.83"], "structure": {"about": "In Å, with z along the outward normal. The atoms with lines are numbered, and the rest of the species and the slab's nearest atoms follow.", "cell_ang": [[11.43, 0.0, 0.0], [-5.715, 8.082, 0.0], [0.0, 0.0, 20.0]], "atoms": ["Ni1 0.00 0.00 0.00", "C2 2.14 0.00 -0.09", "O3 2.78 0.00 0.88", "O4 0.01 2.29 1.84", "C5 0.01 1.45 1.07", "Ni6 1.72 0.00 -1.82", "Al7 -0.01 1.97 -1.81", "C 0.00 -1.46 1.06", "O 0.00 -2.30 1.82", "C -2.14 0.00 -0.08", "O -2.78 0.00 0.89", "Ni -1.72 0.00 -1.82", "Al 2.89 0.00 -3.95", "Al 2.94 -2.11 -1.90", "Al 2.95 2.11 -1.90", "Ni -1.39 4.00 -2.05", "Ni 1.40 3.99 -2.04", "Ni -1.43 1.98 -3.90", "Ni 1.43 1.98 -3.90", "Al 0.00 -1.97 -1.81", "Ni 4.37 0.00 -2.05", "Al 0.00 0.00 -3.86", "Ni 1.43 -1.98 -3.90", "Al 2.77 5.98 -1.90", "Al -2.94 2.11 -1.90", "Al 0.00 4.01 -3.96", "Ni 1.34 8.08 -2.05"]}, "run_times": ["the ground state of a slab in VASP, in PBEsol and then RPBE and then r²SCAN (73 atoms): 1,030 s on 16 vCPUs (AMD EPYC).", "a core hole of a slab in VASP, in PBEsol and then RPBE and then r²SCAN, 7 runs (73 atoms): 1,042 to 1,666 s each on 16 vCPUs (AMD EPYC, Intel Xeon)."]}